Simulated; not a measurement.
{"formula": "Hf2PdP2", "space_group": "P6_3/mmc", "property": "Bader charges", "method": {"name": "r²SCAN, with Bader's analysis of the density", "program": "our DFT code", "known_error": "In our tests on over 100 crystals, our DFT code's and VASP's mean charges of an element differed by 0.01 e in the median, and by about 0.3 e at most, in perchlorates, where our DFT code's match a calculation with all the electrons."}, "notes": ["Sites are numbered by element in the order of the structure's list, and are given only where an element's atoms differ by 0.05 e or more.", "A Bader charge is not an oxidation state: in a salt it's usually smaller, and in an alloy it also counts how the atoms share the space.", "Our own script averages the atoms' charges, and gives any maximum of the density on a bond between two like atoms of a non-metal or metalloid to those atoms.", "Electrons between the atoms, as in an electride, count as an atom's unless the density has a maximum there.", "The values leave out spin–orbit coupling."], "structure": {"cell": {"a": 3.91, "c": 12.788}, "sites": [["Hf", "4f", "1/3", "2/3", 0.6036], ["Pd", "2b", 0, 0, 0.25], ["P", "2a", 0, 0, 0], ["P", "2c", "1/3", "2/3", 0.25]], "relaxed_in": "r²SCAN", "starting_structure": "a calculated one from the Alexandria database"}, "values": {"mean_charges_e": {"Hf": 1.77, "Pd": -0.77, "P": -1.38}, "charges_of_unlike_sites_e": {"P1": -1.9, "P2": -0.86}, "mean_basin_volumes_Å3": {"Hf": 13.8, "Pd": 16.7, "P": 20.2}}, "ground_state": {"method": "r²SCAN", "program": "our DFT code", "energy_above_hull_meV_per_atom": 112, "magnetic_order": "none"}, "run_times": {"this_property": ["Our DFT code, r²SCAN single point with Bader charges (10 atoms, 676 k-points): 34 s on 4 vCPUs (Intel Xeon)."]}}